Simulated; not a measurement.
{"material": "amorphous Al₇₃Ta₂₇ oxide", "nominal_atomic_percent": {"Al": 26.35, "O": 63.9, "Ta": 9.75}, "how_its_cells_were_made": "The learned potential PET-MAD-S 1.6 cooled 6 melts of about 100 atoms (starting temperature 3700 to 4300 K) at 82 to 95 K/ps, with its pressure corrected to DFT's, to 45% of their starting temperature, and then to 300 K in a few ps. VASP, in r²SCAN+rVV10 without spin, then relaxed each glass's atoms and volume at 0 K. Springs kept the hot anions from pairing. So fast a quench leaves more disorder than a real glass has, and the composition may really crystallise or unmix.", "cells": 6, "density": {"method": "The volume that VASP's r²SCAN+rVV10 gave after the learned potential's quench.", "known_error": "It was 4% from the measured density (root mean square) in 45 oxide glasses and dense films.", "g_per_cm3": 4.98}, "thermal_conductivity": {"method": "Calculated by the harmonic theory of Allen and Feldman, in r²SCAN+rVV10 without spin, by our plane-wave PAW DFT code. That relaxed each cell's atoms again at its volume, to 0.003 eV/Å, and found its force constants by perturbation theory, at 500 eV and Γ. They were interpolated to 4×4×4 wavevectors, with the long-ranged forces of the Born charges. A mode's diffusivity sums its couplings to the others by the heat flux, and we gave that sum's delta function a Gaussian's standard deviation of 1.4 to 1.5 meV, which is four spacings of the lower half of the modes. The modes have Bose–Einstein statistics, and the structure is frozen at every temperature. Anharmonicity, the long free paths of sound waves, any electrons' heat and a film's interfaces are left out.", "known_error": "It usually reads low, and it failed its check on films. For about 55 bulk oxide glasses at room temperature, it gave a median 0.8 of the measured value, and 0.65 to 1.1 for eight in ten. About a quarter of those were measured as diffusivities, which we multiplied by our own heat capacities. For 19 oxide and nitride films the median was 0.8 too, but that range was 0.5 to 1.6, and it predicted the changes between one laboratory's films no better than assuming none. In–Zn and In–Ga–Zn oxides read 0.45 to 0.75, and no oxide of Hf or Zr could be checked. Other temperatures are nearly unchecked, and the cold values can be much lower still, as Si₃N₄'s was at 100 K.", "numerical_tests": "In tests on three to fourteen oxide cells each, other k-points, a higher cutoff or HSE06 moved the value at 300 K by under 2%. Twice the atoms moved Al₂O₃'s by 2%, and SiO₂'s by −1 ± 8%. VASP's force constants, with our own sum, agreed within 3% in two cells.", "at_300_k_w_per_m_k": 0.994, "its_standard_error_over_the_cells": 0.03, "by_cell_at_300_k_w_per_m_k": {"1": 1.0, "2": 0.946, "3": 1.12, "4": 0.964, "5": 0.907, "6": 1.03}, "thermal_diffusivity_at_300_k_mm2_per_s": 0.415, "by_temperature_w_per_m_k": {"100 K": 0.405, "150 K": 0.617, "200 K": 0.781, "250 K": 0.903, "300 K": 0.994, "400 K": 1.11, "500 K": 1.18, "600 K": 1.23}}, "minimum_thermal_conductivity": {"method": "Cahill and Pohl's formula, for comparison, with the speeds of sound from Voigt's averages of VASP's r²SCAN+rVV10 elastic constants. For those a learned potential proposed how the ions follow a strain.", "known_error": "For about 75 oxides and nitrides, the value at 300 K was a median 1.0 times the measured one, and 0.7 to 1.6 for eight in ten. Such cells' Young's moduli average about a fifth under the measured ones, so the speeds are probably a tenth low.", "longitudinal_and_transverse_speeds_km_per_s": [5.89, 3.27], "at_300_k_w_per_m_k": 1.1, "at_high_temperature_w_per_m_k": 1.3}, "thermodynamics": {"method": "Our harmonic sums over the same r²SCAN+rVV10 modes of our DFT code, at constant volume.", "known_error": "They weren't checked against measurements. They leave out anharmonicity, expansion, the glass transition and the configurational entropy.", "heat_capacity_j_per_g_k": {"100 K": 0.162, "150 K": 0.265, "200 K": 0.353, "250 K": 0.425, "300 K": 0.481, "400 K": 0.558, "500 K": 0.604, "600 K": 0.634}, "vibrational_entropy_at_300_k_j_per_k_and_mole_of_atoms": 15.4, "zero_point_energy_mev_per_atom": 85.0}, "vibrations": {"method": "Our sums over the same harmonic r²SCAN+rVV10 modes and Allen–Feldman diffusivities of our DFT code, with the cells pooled. A participation ratio is 1 where all atoms share a mode's energy equally.", "known_error": "They weren't checked against measurements. In four cells of various glasses, VASP's wavenumbers agreed within about 5 cm⁻¹ (root mean square). So small a cell describes the lowest band poorly, and overstates a localised mode's participation ratio.", "columns": ["per cent of the modes", "their mean diffusivity in mm²/s", "per cent of the conductivity at 300 K", "their mean participation ratio at Γ", "per cent of the infrared intensity at Γ, by the Born charges of every cell"], "by_wavenumber_per_cm": {"0 to 100": [5.4, 0.654, 12.5, 0.16, 0.5], "100 to 200": [12.4, 0.465, 19.7, 0.34, 2.5], "200 to 300": [15.0, 0.48, 22.9, 0.46, 6.9], "300 to 400": [14.1, 0.431, 17.4, 0.45, 10.5], "400 to 500": [12.1, 0.366, 11.0, 0.4, 12.0], "500 to 600": [11.2, 0.287, 6.7, 0.35, 16.3], "600 to 700": [9.6, 0.26, 4.2, 0.3, 19.6], "700 to 800": [8.1, 0.258, 2.8, 0.24, 15.3], "800 to 900": [6.8, 0.275, 2.0, 0.2, 9.9], "900 to 1000": [4.0, 0.206, 0.7, 0.11, 5.0], "1000 to 1100": [1.3, 0.098, 0.1, 0.04, 1.5]}}, "dielectric_response": {"method": "Perturbation theory in r²SCAN+rVV10 by our DFT code, on a shifted 2×2×2 mesh, with the ions' part from the harmonic modes at Γ. One soft mode can dominate that part in a cell, so these are medians over every cell.", "known_error": "These weren't themselves checked against measurements. In 356 oxide cells both constants were a median 2% above those of a method in VASP, whose static constant erred by about 25% against measured oxides. That one was 1.6 to 1.8 times too high for five of nine films with much La or Zr, and only 0.4 to 0.6 of the four highest measured constants, those of Nb₂O₅, SrTa₂O₆, LaLuO₃ and a bismuth borate.", "electronic_dielectric_constant": 3.27, "static_dielectric_constant": 10.7, "mean_born_charges_e": {"Al": 2.96, "O": -2.01, "Ta": 5.16}}, "run_times": ["r²SCAN+rVV10 relaxation, perturbation theory with a field and Allen–Feldman sums in our DFT code, 6 runs (99 to 100 atoms): 381 to 426 s each on 16 vCPUs (AMD EPYC)."]}